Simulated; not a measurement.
{"material": "amorphous In₅₃Ga₂₈Sn₁₂Hf₇ oxide", "family": "amorphous oxide semiconductors", "design": {"base": "In", "second": "Sn", "second_percent": 12, "third": "Ga", "third_percent": 28, "fourth": "Hf", "fourth_percent": 7}, "nominal_atomic_percent": {"Ga": 10.79, "Hf": 2.7, "In": 20.42, "O": 61.46, "Sn": 4.62}, "method": "The learned potential PET-MAD-S 1.6 cooled 6 melts of about 102 atoms (starting temperature 3100 to 3600 K) at 68 to 79 K/ps, with its pressure corrected to DFT's, to 45% of their starting temperature, and then to 300 K in a few ps. r²SCAN+rVV10 then relaxed each glass's atoms and volume at 0 K. Springs kept the hot anions from pairing. So fast a quench leaves more disorder than a real glass has, and the composition may really crystallise or unmix. VASP then calculated the cells in r²SCAN+rVV10 at one k-point, without spin. A cell counts as relaxed if no force is over 0.15 eV/Å. A learned potential proposes how the ions follow a strain or a field, and directions in which it slides are pinned. That can leave one cell's modulus a fifth too high. The moduli are Voigt's averages, an upper bound. Neighbours are counted within 1.32 times the cation's usual distance to its three nearest anions, and their means are over the cations. The mean bond length averages each kind of bond's median. The formation energy is from the elements' crystals and molecules, whose runs had their own cutoff and k-meshes, with no correction. The electrons' responses are plain r²SCAN's. ε∞ is from our DFT code, by perturbation theory on a 3×3×3 mesh, with the cells as VASP had relaxed them. The ions' part of κ is VASP's, with Born charges from a finite field at one k-point. The spectrum is VASP's, of independent electrons on a 3×3×3 mesh, with the empty bands raised by HSE06's shift. Tauc's line is fitted where α is 30,000 to 200,000 per cm, and no gap is given where it ends well below the cells' lowest transitions. The index is at 633 nm, from our DFT code's ε∞, with that spectrum's dispersion.", "check_against_measurements": {"summary": "Against measurements on dense films and bulk glasses of oxides and oxynitrides, this method's mean error, and its root-mean-square error in a change, were: density 1% low and 5% (45 cases); Young's modulus 18% low and 21% (29 cases); index 1% high and 3% (34 cases); dielectric constant κ 3% low and 37% (76 cases); Tauc gap 13% low and 23% (31 cases, and 1 with no value). Over amorphous materials of all sorts, they were 1% high and 2% for 50 bond lengths, and 1% high and 13% for 53 coordination numbers. No formation energy or thermal conductivity was compared. Those cases had ε∞ from VASP's finite field at one k-point, so the index and κ with our DFT code's ε∞ haven't been compared with measurements.", "properties": {"density": {"bar": "met", "least_change_taken_as_resolved": "12%"}, "Young's modulus": {"bar": "missed, with an error in a change of 21% (23% among films), against a bar of 11% and 64% for predicting no change", "least_change_taken_as_resolved": "26%"}, "refractive index": {"bar": "missed, with an error in a change of 4.1% among films, against a bar of 3.5% and 19% for predicting no change", "least_change_taken_as_resolved": "7%"}, "dielectric constant κ": {"bar": "missed, with an error in a change of 37% (45% among films), against a bar of 15% and 90% for predicting no change", "least_change_taken_as_resolved": "57%"}, "mean bond length": {"bar": "missed, with an error in a change of 2.7% among films, against a bar of 2% and 22% for predicting no change", "least_change_taken_as_resolved": "4%"}, "mean coordination number": {"bar": "missed, with an error in a change of 13% (15% among films), against a bar of 10% and 69% for predicting no change", "least_change_taken_as_resolved": "17%"}}}, "density_g_per_cm3": {"mean": 6.659, "standard_error": 0.041, "cells": 6}, "youngs_modulus_gpa": {"mean": 117.406, "standard_error": 3.232, "cells": 6}, "refractive_index": {"mean": 2.101, "standard_error": 0.007, "cells": 4}, "static_dielectric_constant": {"mean": 14.766, "standard_error": 0.553, "cells": 4}, "mean_coordination": {"mean": 5.426, "standard_error": 0.023, "cells": 6}, "mean_bond_length_angstrom": {"mean": 2.081, "standard_error": 0.004, "cells": 6}, "formation_energy_ev_per_atom": {"mean": -1.999, "standard_error": 0.009, "cells": 6}, "reuss_lower_bound_on_youngs_modulus_gpa": 106.0, "neighbours": {"Ga": {"O": {"number": 4.576, "median_distance_angstrom": 1.893}}, "Hf": {"O": {"number": 6.294, "median_distance_angstrom": 2.101}}, "In": {"O": {"number": 5.683, "median_distance_angstrom": 2.161}}, "O": {"Ga": {"number": 0.799, "median_distance_angstrom": 1.893}, "Hf": {"number": 0.283, "median_distance_angstrom": 2.101}, "In": {"number": 1.894, "median_distance_angstrom": 2.161}, "Sn": {"number": 0.426, "median_distance_angstrom": 2.07}}, "Sn": {"O": {"number": 5.75, "median_distance_angstrom": 2.07}}}, "notes_on_the_results": {"remarks": ["HSE06's highest filled and lowest empty levels at Γ, which may be a defect's, lie 2.50, 2.56, 2.46, 2.62 eV apart in the cells. It puts the six levels on each side of the gap 1.10 eV further apart, on average, than r²SCAN does.", "No Tauc gap is given, since the fitted line ends below the cells' lowest transitions.", "The cells' own indices are 2.110, 2.115, 2.097, 2.084, and those cells' mean density is 6.664 g/cm³."]}, "run_times": ["r²SCAN response to a field in our DFT code, 4 runs (101 to 104 atoms): 33 to 41 s each on one H100."]}